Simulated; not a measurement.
{"formula": "Sr4Pt3Cu", "space_group": "Pmm2", "property": "electric field gradients and quadrupole couplings", "method": {"name": "r²SCAN", "program": "dft", "known_error": "These runs use's own PAW data, which differ from the ground state's."}, "notes": ["The gradients are for atoms at rest. Vzz is the tensor's principal value of largest size. A coupling is the size of eQVzz/h, for the isotope's tabulated quadrupole moment Q (Stone, IAEA, INDC(NDS)-0833, 2021). A site's number counts its element's sites in the structure's order.", "Spin–orbit coupling is left out, which can move the gradients at and beside Pt. In our tests it moved some heavy elements' by next to nothing, and Bi's in Bi₂Se₃ by over half."], "caution": "Some of these results are doubtful; see the notes after them.", "values": {"sites": {"Sr1": {"Vzz_1e21_V_per_m2": 4.14, "asymmetry": 0.91, "isotope": "87Sr", "quadrupole_coupling_size_MHz": 30.5, "highest_NQR_line_MHz": 4.73}, "Sr2": {"Vzz_1e21_V_per_m2": 2.04, "asymmetry": 0.04, "isotope": "87Sr", "quadrupole_coupling_size_MHz": 15.0, "highest_NQR_line_MHz": 2.5}, "Sr3": {"Vzz_1e21_V_per_m2": -3.66, "asymmetry": 0.37, "isotope": "87Sr", "quadrupole_coupling_size_MHz": 27.0, "highest_NQR_line_MHz": 4.45}, "Sr4": {"Vzz_1e21_V_per_m2": -4.59, "asymmetry": 0.92, "isotope": "87Sr", "quadrupole_coupling_size_MHz": 33.8, "highest_NQR_line_MHz": 5.23}, "Pt1": {"Vzz_1e21_V_per_m2": 18.8, "asymmetry": 0.16, "Vzz_axis": "along a"}, "Pt2": {"Vzz_1e21_V_per_m2": 19.7, "asymmetry": 0.41, "Vzz_axis": "along a"}, "Pt3": {"Vzz_1e21_V_per_m2": 15.2, "asymmetry": 0.67, "Vzz_axis": "along a"}, "Cu": {"Vzz_1e21_V_per_m2": 4.55, "asymmetry": 0.9, "isotope": "63Cu", "quadrupole_coupling_size_MHz": 24.2, "highest_NQR_line_MHz": 13.7}}}, "structure": {"cell": {"a": 4.283, "b": 4.439, "c": 11.25}, "sites": [["Sr", "1a", 0, 0, 0], ["Sr", "1b", 0, 0.5, 0.2889], ["Sr", "1c", 0.5, 0, 0.5022], ["Sr", "1d", 0.5, 0.5, 0.7744], ["Pt", "1a", 0, 0, 0.7183], ["Pt", "1b", 0, 0.5, 0.5662], ["Pt", "1c", 0.5, 0, 0.2006], ["Cu", "1d", 0.5, 0.5, 0.0886]], "relaxed_in": "r²SCAN", "starting_structure": "a calculated one from the Alexandria database"}, "ground_state": {"method": "r²SCAN", "program": "dft", "energy_above_hull_meV_per_atom": 16, "magnetic_order": "none"}, "notes_on_the_results": {"notes": ["By Löwdin's projections in the DFT code, Pt1's d orbitals hold 9.21 electrons, and dxy + dx²−y² − (dxz + dyz)/2 − dz² is −0.04, with z along the axis of Vzz; Pt2's d orbitals hold 9.21 electrons, and dxy + dx²−y² − (dxz + dyz)/2 − dz² is −0.03, with z along the axis of Vzz; Pt3's d orbitals hold 9.25 electrons, and dxy + dx²−y² − (dxz + dyz)/2 − dz² is −0.03, with z along the axis of Vzz. These counts move charge from anions to cations, so they compare only between sites with like neighbours, and to about 0.03 electron. A positive imbalance makes Vzz more positive, but uneven p orbitals, which aren't counted, often outweigh it.", "The gradient at Pt1, Pt2 and Pt3 is what is left of large parts that cancel.", "At Sr1, Sr2, Sr3, Sr4 and Cu, a coarser mesh of k-points may change the gradient by up to a quarter, or by 0.04 × 10²¹ V/m² where it is small.", "We haven't compared a gradient at Pt1, Pt2 and Pt3 with measurement, so the known error doesn't cover it.", "Where the asymmetry is near 1, Vzz's sign and axis say little."]}, "run_times": {"this_property": ["r²SCAN single point with electric field gradients (8 atoms, 1,820 k-points): 3.5 min on 4 vCPUs (Intel Xeon).", "r²SCAN single point with electric field gradients on a coarser k-mesh as a check (8 atoms, 880 k-points): 83 s on 4 vCPUs (Intel Xeon).", "r²SCAN single point (8 atoms, 384 k-points): 56 s on 4 vCPUs (AMD EPYC).", "Together these used 23 vCPU-minutes."]}}